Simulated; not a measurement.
{"material": "amorphous Ga₂₁Te₇₉", "nominal_atomic_percent": {"Ga": 21.0, "Te": 79.0}, "how_its_cells_were_made": "A learned potential (a NEP) cooled 6 melts of about 100 atoms (starting temperature 1200 K) at 0.7 K/ps, under 0.3 GPa, and another, PET-MAD, annealed them. VASP, in r²SCAN+rVV10 without spin, then relaxed each glass's atoms and volume at 0 K. The melts were cooled under a load, which was chosen to bring six trial glasses near their measured densities. So fast a quench leaves more disorder than a real glass has, and the composition may really crystallise or unmix.", "cell": "Number 4 of 6. One cell's values scatter about the glass's.", "atoms_in_the_cell": {"Ga": 20, "Te": 77}, "structure": {"method": "A learned potential's quench, last relaxed in r²SCAN+rVV10 by our DFT code.", "cubic_cell_side_angstrom": 15.035, "positions_angstrom": {"Ga": [[2.93, 5.37, 5.18], [8.62, 4.94, 0.73], [2.55, 10.6, 0.0], [4.27, 12.93, 8.67], [14.71, 10.0, 1.86], [14.9, 4.79, 1.75], [9.08, 8.47, 2.54], [4.78, 1.45, 9.92], [8.1, 11.97, 7.22], [1.18, 2.15, 0.53], [12.74, 14.56, 7.25], [13.65, 3.48, 11.27], [9.9, 8.89, 9.94], [7.82, 7.51, 12.8], [9.25, 8.68, 6.57], [12.16, 0.23, 11.31], [10.63, 1.95, 8.22], [3.44, 1.25, 3.41], [0.19, 14.43, 12.61], [5.95, 4.08, 13.43]], "Te": [[7.05, 6.75, 2.12], [9.04, 3.23, 4.23], [11.23, 3.78, 10.16], [3.84, 9.61, 2.14], [10.65, 0.66, 2.03], [13.73, 11.86, 10.15], [4.92, 13.75, 6.28], [8.73, 14.02, 0.82], [6.66, 14.94, 12.69], [14.37, 11.55, 5.67], [5.1, 1.71, 5.44], [14.08, 9.18, 7.49], [5.13, 12.32, 2.63], [4.5, 5.22, 10.2], [3.38, 3.19, 1.63], [2.05, 0.11, 14.27], [1.47, 4.01, 6.86], [12.36, 11.11, 12.52], [0.75, 12.17, 1.05], [13.98, 4.88, 5.97], [1.21, 0.16, 4.09], [12.58, 9.99, 3.33], [14.44, 2.31, 2.45], [12.96, 3.32, 13.77], [8.52, 10.85, 3.49], [10.26, 8.99, 0.27], [6.54, 11.49, 0.22], [5.96, 8.01, 14.63], [12.04, 8.17, 11.26], [14.55, 1.07, 10.53], [0.55, 4.34, 14.21], [5.43, 6.75, 7.61], [2.91, 10.83, 8.04], [11.54, 12.8, 5.49], [9.05, 6.92, 8.47], [4.39, 11.79, 13.56], [7.1, 14.55, 3.38], [9.16, 13.89, 12.96], [0.03, 13.44, 7.68], [0.17, 5.48, 10.56], [7.32, 2.79, 0.15], [10.39, 2.0, 12.18], [4.0, 2.91, 12.03], [6.15, 8.75, 9.53], [12.32, 1.87, 6.24], [2.2, 5.8, 2.6], [13.99, 8.47, 14.78], [10.68, 4.32, 2.25], [5.24, 4.32, 4.36], [6.82, 12.61, 9.41], [3.6, 9.44, 10.3], [10.36, 7.32, 4.58], [7.01, 9.97, 5.75], [8.28, 9.84, 11.78], [7.29, 5.27, 11.42], [1.46, 8.75, 3.48], [3.34, 7.78, 6.1], [8.16, 2.68, 7.91], [9.73, 5.92, 13.58], [14.05, 7.57, 5.16], [3.15, 14.57, 10.26], [10.4, 10.69, 7.92], [8.94, 14.12, 5.86], [12.52, 13.99, 3.09], [12.98, 6.5, 1.71], [4.47, 3.31, 8.07], [1.03, 12.2, 11.51], [2.78, 12.9, 4.73], [13.22, 6.7, 9.11], [7.9, 5.67, 4.93], [4.86, 14.98, 1.51], [10.87, 14.45, 9.17], [4.23, 5.94, 14.11], [1.51, 8.5, 13.77], [7.37, 0.76, 9.96], [12.73, 13.82, 13.48], [11.05, 11.43, 1.45]]}}, "density": {"method": "The volume that VASP's r²SCAN+rVV10 gave after the learned potential's quench.", "known_error": "It was about 4% under the measured density in 32 chalcogenide glasses and films.", "g_per_cm3": 5.48}, "thermal_conductivity": {"method": "Calculated by the harmonic theory of Allen and Feldman, in r²SCAN+rVV10 without spin, by our plane-wave PAW DFT code. That relaxed the cell's atoms again at its volume, to 0.003 eV/Å, and found its force constants by perturbation theory, at 420 eV and Γ. They were interpolated to 4×4×4 wavevectors. The long-ranged forces of the Born charges are left out in this cell, where the filled and empty levels at that k-point, which may be a defect's, lie within 0.5 eV, and the levels there are smeared by 0.05 eV. A mode's diffusivity sums its couplings to the others by the heat flux, and we gave that sum's delta function a Gaussian's standard deviation of 0.29 meV, which is four spacings of the lower half of the modes. The modes have Bose–Einstein statistics, and the structure is frozen at every temperature. Anharmonicity, the long free paths of sound waves, any electrons' heat and a film's interfaces are left out.", "known_error": "It usually reads low, and it failed its check on changes. For about 35 chalcogenide glasses and films at room temperature, it gave a median of about 0.75 of the measured value, and 0.6 to 1.15 for eight in ten. Most bulk selenides read about 0.7, as did Ge₂Sb₂Te₅, the best-measured film, while one laboratory's films and two Te-rich glasses mostly read high. It followed the changes among bulk Ge–Ga–Se glasses, but among like tellurides it did worse than assuming none. Other temperatures are unchecked, and many such glasses soften or crystallise below 600 K.", "at_300_k_w_per_m_k": 0.118, "along_x_y_and_z_at_300_k_w_per_m_k": [0.106, 0.129, 0.12], "by_temperature_w_per_m_k": {"100 K": 0.112, "150 K": 0.116, "200 K": 0.117, "250 K": 0.118, "300 K": 0.118, "400 K": 0.119, "500 K": 0.119, "600 K": 0.119}}, "run_times": ["r²SCAN+rVV10 relaxation, perturbation theory and Allen–Feldman sums in our DFT code (97 atoms): 4,293 s on 16 vCPUs (AMD EPYC)."]}